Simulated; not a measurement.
{"formula": "CoGeTeO6", "space_group": "P-31c", "property": "electric field gradients and quadrupole couplings", "method": {"name": "r²SCAN+U (U = 2.3 eV on Co)", "program": "dft", "known_error": "In our tests on 74 crystals, none a known magnet or with a U, 83 quadrupole couplings lay typically 10% from the measured ones, but small ones can be far off, and in four salts with nearly degenerate d orbitals Fe's Mössbauer splittings were mostly 1.6 to 3 times too large."}, "notes": ["The gradients are for atoms at rest. Vzz is the tensor's principal value of largest size. A coupling is the size of eQVzz/h, for the isotope's tabulated quadrupole moment Q (Stone, IAEA, INDC(NDS)-0833, 2021).", "Spin–orbit coupling is left out, which can move the gradients at and beside Te. In our tests it moved some heavy elements' by next to nothing, and Bi's in Bi₂Se₃ by over half.", "The gradients are those of the magnetic state, whose order, uneven filling of the orbitals or slight distortion can give a site a gradient or an asymmetry that the structure's symmetry forbids. Where it makes a site's atoms differ, the largest is given. An NQR line leaves out the hyperfine field of that order, which would split it.", "The remaining notes are on the crystal's structure and ground state.", "In our tests on oxides, the gap in r²SCAN with a U missed measured ones by 0.5 eV on average, and was about as often too wide as too narrow.", "r²SCAN+U can choose the wrong magnetic order, or give one to a crystal that really has none."], "caution": "The crystal's structure or ground state is in some doubt; see the notes after the results.", "values": {"sites": {"Co": {"Vzz_1e21_V_per_m2": 8.89, "asymmetry": 0.0, "Vzz_axis": "along c", "isotope": "59Co", "quadrupole_coupling_size_MHz": 90.3, "highest_NQR_line_MHz": 19.3}, "Ge": {"Vzz_1e21_V_per_m2": 2.32, "asymmetry": 0.0, "isotope": "73Ge", "quadrupole_coupling_size_MHz": 11.0, "highest_NQR_line_MHz": 1.83}, "Te": {"Vzz_1e21_V_per_m2": 4.5, "asymmetry": 0.0}, "O": {"Vzz_1e21_V_per_m2": -11.9, "asymmetry": 0.63, "isotope": "17O", "quadrupole_coupling_size_MHz": 7.34, "highest_NQR_line_MHz": 2.06}}}, "structure": {"cell": {"a": 4.988, "c": 9.003}, "sites": [["Co", "2b", 0, 0, 0], ["Ge", "2c", "1/3", "2/3", 0.25], ["Te", "2d", "2/3", "1/3", 0.25], ["O", "12i", 0.0049, 0.3599, 0.1346]], "relaxed_in": "r²SCAN+U (U = 2.3 eV on Co)", "starting_structure": "a calculated one from the Alexandria database"}, "ground_state": {"method": "r²SCAN+U", "program": "dft", "energy_above_hull_meV_per_atom": 16, "magnetic_order": "antiferromagnetic"}, "notes_on_the_results": {"notes": ["By Löwdin's projections, Co's d orbitals hold 7.18 electrons, and dxy + dx²−y² − (dxz + dyz)/2 − dz² is +0.34, with z along the axis of Vzz. These counts move charge from anions to cations, so they compare only between sites with like neighbours, and to about 0.03 electron. A positive imbalance makes Vzz more positive, but uneven p orbitals, which aren't counted, often outweigh it.", "The remaining notes are on the crystal's structure and ground state.", "The electrons with a U may settle in several states, and this is the lowest that a search found in this cell."]}, "run_times": {"this_property": ["r²SCAN+U single point with electric field gradients (18 atoms, 256 k-points, spin-polarised): 17 s on 16 vCPUs (AMD EPYC).", "r²SCAN+U single point (18 atoms, 256 k-points, spin-polarised): 23 s on 16 vCPUs (AMD EPYC).", "Together these used 11 vCPU-minutes."]}}